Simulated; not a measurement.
{"material": "amorphous Si₇₁H₁₆N₁₃ at 2.346 g/cm³", "family": "covalent amorphous films", "design": {"base": "Si", "second": "N", "second_percent": 13, "third": "H", "third_percent": 16, "fourth": null, "fourth_percent": 0, "packing": 99}, "nominal_atomic_percent": {"H": 16.0, "N": 13.0, "Si": 71.0}, "method": "One cell of this glass, which learned potentials quenched from the melt and DFT then relaxed. One cell's values scatter about the glass's. Springs hindered gas molecules from forming while it was hot, and where there is Si they also hinder any O from bonding to C or H. The density is an input. So fast a quench leaves far more dangling bonds than a real film has, and the composition may really crystallise or unmix. VASP then calculated the cells in r²SCAN+rVV10 at one k-point, without spin. A cell counts as relaxed if no force is over 0.15 eV/Å. A learned potential proposes how the ions follow a strain or a field, and directions in which it slides are pinned. That can leave one cell's modulus a fifth too high. The moduli are Voigt's averages, an upper bound. Neighbours are counted within 0.4 Å of the sum of their covalent radii but not across four-membered rings, and their means are over the atoms other than hydrogen. The mean bond length averages each kind of bond's median, and leaves out bonds to hydrogen. The formation energy is from the elements' crystals and molecules, whose runs had their own cutoff and k-meshes, with no correction. The electrons' responses are plain r²SCAN's. The spectrum is of independent electrons on a finer mesh, with the empty bands raised by HSE06's shift. The index is at 633 nm, from ε∞ in a finite field, with that spectrum's dispersion. A defect's absorption can pull a cell's index below √ε∞.", "check_against_measurements": {"summary": "Against measurements on deposited films, at their measured densities, this method's mean error, and its root-mean-square error in a change, were: Young's modulus 15% high and 31% (9 cases, and 4 with no value); index 31% high and 76% (10 cases, and 7 with no value); dielectric constant κ 4% low and 23% (13 cases, and 1 with no value). Over amorphous materials of all sorts, they were 1% high and 2% for 50 bond lengths, and 1% high and 13% for 53 coordination numbers. The index did no better than predicting no change. No formation energy or thermal conductivity was compared.", "properties": {"Young's modulus": {"bar": "missed, with an error in a change of 31%, against a bar of 22% and 143% for predicting no change", "least_change_taken_as_resolved": "37%"}, "dielectric constant κ": {"bar": "missed, with an error in a change of 23%, against a bar of 15% and 40% for predicting no change", "least_change_taken_as_resolved": "27%"}, "mean bond length": {"bar": "missed, with an error in a change of 2.7% among films, against a bar of 2% and 22% for predicting no change", "least_change_taken_as_resolved": "4%"}, "mean coordination number": {"bar": "missed, with an error in a change of 13% (15% among films), against a bar of 10% and 69% for predicting no change", "least_change_taken_as_resolved": "17%"}}, "failed": {"refractive index": "an error in a change of 76%, against a bar of 3.5% and 18% for predicting no change"}}, "atoms_in_the_cell": {"H": 18, "N": 14, "Si": 79}, "density_g_per_cm3": 2.346, "youngs_modulus_gpa": 122.54, "mean_coordination": 3.828, "mean_bond_length_angstrom": 2.21, "formation_energy_ev_per_atom": -0.034, "pressure_gpa": 1.66, "static_dielectric_constant": 15.376, "refractive_index": 3.75, "bulk_modulus_gpa": 78.247, "shear_modulus_gpa": 49.452, "electronic_dielectric_constant": 13.034, "hse06_gap_between_levels_at_gamma_ev": 0.709, "failures": [], "structure_from_the_learned_potential": {"cubic_cell_side_angstrom": 11.986, "positions_angstrom": {"H": [[10.952, 10.595, 2.617], [11.951, 8.591, 8.044], [4.068, 0.482, 5.821], [10.65, 1.241, 5.949], [10.243, 0.284, 4.131], [1.594, 4.22, 7.424], [1.084, 2.148, 6.37], [3.784, 7.449, 3.705], [11.23, 10.06, 4.479], [2.772, 8.313, 6.53], [0.709, 11.826, 5.783], [2.436, 1.273, 4.585], [4.587, 2.541, 4.253], [5.533, 6.427, 7.004], [6.245, 0.589, 6.395], [7.394, 5.925, 5.573], [8.005, 11.841, 5.102], [8.89, 1.599, 4.818]], "N": [[9.872, 1.804, 11.927], [6.86, 2.918, 5.475], [8.738, 11.348, 5.596], [9.757, 0.116, 9.743], [8.283, 8.695, 6.123], [8.451, 1.396, 7.458], [10.247, 6.805, 5.825], [5.956, 2.604, 8.077], [0.811, 7.475, 5.118], [3.117, 2.226, 8.113], [4.073, 4.675, 8.965], [5.75, 4.812, 3.882], [10.682, 9.392, 5.017], [4.329, 4.161, 6.291]], "Si": [[7.578, 7.324, 2.63], [11.148, 7.766, 4.668], [5.333, 3.584, 4.989], [6.739, 3.665, 0.849], [11.044, 7.406, 2.238], [9.104, 0.713, 1.098], [6.138, 7.383, 7.962], [8.245, 0.704, 9.089], [7.239, 9.584, 11.051], [10.752, 9.082, 0.582], [8.49, 4.371, 9.541], [9.32, 7.636, 7.038], [2.311, 3.866, 11.803], [3.173, 3.676, 2.018], [10.84, 1.114, 10.653], [5.593, 6.973, 1.482], [6.885, 9.318, 6.96], [6.967, 10.738, 8.915], [9.784, 4.235, 3.902], [8.763, 10.39, 0.684], [8.566, 4.981, 0.045], [4.407, 3.385, 7.856], [1.748, 8.846, 5.592], [11.506, 3.428, 2.532], [10.677, 11.294, 8.467], [4.653, 7.807, 9.583], [0.111, 4.126, 11.016], [9.313, 5.868, 2.166], [10.606, 0.052, 2.739], [1.614, 9.449, 10.11], [2.362, 6.338, 11.733], [5.443, 2.476, 11.335], [1.053, 11.377, 8.853], [4.557, 7.411, 4.987], [7.924, 9.626, 2.834], [3.054, 0.896, 9.25], [8.996, 9.78, 4.976], [3.403, 5.708, 6.205], [10.817, 5.149, 5.922], [10.365, 3.424, 0.418], [0.691, 0.411, 0.028], [5.278, 10.409, 0.068], [0.867, 10.059, 0.234], [0.407, 1.273, 2.216], [11.443, 6.007, 9.809], [4.683, 11.349, 8.653], [1.523, 2.751, 7.656], [3.321, 6.197, 8.483], [10.47, 4.423, 8.252], [3.784, 11.182, 6.504], [5.598, 0.225, 1.774], [7.336, 1.804, 2.113], [3.885, 9.877, 10.203], [8.064, 7.286, 10.86], [4.357, 4.374, 10.646], [2.71, 1.489, 11.517], [1.169, 5.736, 5.272], [4.513, 9.0, 1.756], [10.292, 7.874, 10.619], [1.277, 6.777, 1.779], [3.571, 1.316, 1.742], [9.638, 0.408, 6.641], [2.198, 0.417, 3.398], [5.711, 10.348, 3.253], [6.512, 6.3, 4.432], [2.478, 10.117, 3.779], [5.206, 4.821, 2.231], [6.89, 1.853, 6.824], [1.443, 10.865, 6.652], [1.388, 4.811, 3.072], [10.582, 8.942, 8.535], [2.179, 8.955, 1.841], [5.138, 9.666, 5.42], [8.055, 2.65, 4.216], [8.037, 6.453, 8.675], [11.781, 2.72, 9.192], [6.896, 2.578, 9.591], [1.498, 7.066, 9.683], [4.709, 6.515, 11.444]]}}, "structure_relaxed_by_dft": {"cubic_cell_side_angstrom": 11.986, "positions_angstrom": {"H": [[10.984, 10.547, 2.634], [11.961, 8.589, 8.087], [4.08, 0.507, 5.844], [10.621, 1.28, 5.953], [10.309, 0.244, 4.178], [1.617, 4.335, 7.573], [1.058, 2.348, 6.368], [3.787, 7.501, 3.773], [11.221, 10.093, 4.483], [2.808, 8.283, 6.512], [0.77, 11.817, 5.682], [2.492, 1.218, 4.569], [4.58, 2.562, 4.228], [5.524, 6.646, 6.893], [6.245, 0.564, 6.394], [7.457, 5.935, 5.562], [8.049, 11.879, 5.028], [8.905, 1.584, 4.814]], "N": [[9.89, 1.745, 11.937], [6.855, 2.9, 5.479], [8.722, 11.362, 5.585], [9.744, 0.119, 9.728], [8.298, 8.722, 6.153], [8.435, 1.394, 7.47], [10.254, 6.819, 5.801], [5.95, 2.601, 8.077], [0.826, 7.488, 5.081], [3.102, 2.265, 8.104], [4.103, 4.689, 8.986], [5.791, 4.812, 3.876], [10.672, 9.396, 4.982], [4.347, 4.184, 6.291]], "Si": [[7.583, 7.319, 2.62], [11.153, 7.775, 4.638], [5.342, 3.594, 4.981], [6.757, 3.644, 0.83], [11.015, 7.362, 2.232], [9.116, 0.687, 1.123], [6.145, 7.455, 7.979], [8.223, 0.739, 9.113], [7.198, 9.61, 11.046], [10.694, 9.043, 0.584], [8.473, 4.39, 9.545], [9.329, 7.627, 7.043], [2.3, 3.79, 11.799], [3.197, 3.683, 2.004], [10.851, 1.067, 10.657], [5.566, 6.981, 1.506], [6.929, 9.388, 7.018], [6.943, 10.793, 8.956], [9.789, 4.216, 3.909], [8.725, 10.396, 0.683], [8.617, 4.872, 0.033], [4.417, 3.401, 7.86], [1.797, 8.825, 5.567], [11.515, 3.374, 2.525], [10.647, 11.272, 8.449], [4.646, 7.835, 9.593], [0.104, 4.143, 11.076], [9.284, 5.82, 2.132], [10.595, 11.981, 2.767], [1.587, 9.432, 10.064], [2.382, 6.287, 11.685], [5.445, 2.422, 11.342], [1.026, 11.377, 8.814], [4.612, 7.419, 5.036], [7.889, 9.616, 2.836], [3.038, 0.919, 9.216], [8.982, 9.791, 4.975], [3.409, 5.721, 6.212], [10.821, 5.155, 5.923], [10.364, 3.374, 0.438], [0.681, 0.339, 0.008], [5.249, 10.418, 0.102], [0.814, 9.99, 0.192], [0.407, 1.197, 2.212], [11.398, 6.014, 9.86], [4.662, 11.362, 8.681], [1.517, 2.853, 7.697], [3.315, 6.206, 8.497], [10.479, 4.44, 8.284], [3.786, 11.201, 6.521], [5.617, 0.236, 1.79], [7.352, 1.812, 2.134], [3.849, 9.896, 10.23], [7.908, 7.307, 10.86], [4.386, 4.379, 10.671], [2.664, 1.445, 11.479], [1.19, 5.734, 5.257], [4.464, 9.002, 1.787], [10.176, 7.858, 10.624], [1.235, 6.684, 1.735], [3.617, 1.355, 1.672], [9.619, 0.419, 6.64], [2.285, 0.423, 3.334], [5.661, 10.368, 3.296], [6.546, 6.305, 4.443], [2.565, 10.072, 3.688], [5.245, 4.802, 2.219], [6.88, 1.835, 6.825], [1.461, 10.865, 6.603], [1.4, 4.76, 3.081], [10.575, 8.932, 8.552], [2.105, 8.864, 1.801], [5.196, 9.681, 5.483], [8.061, 2.637, 4.232], [8.016, 6.438, 8.655], [11.804, 2.723, 9.245], [6.886, 2.628, 9.598], [1.464, 7.042, 9.663], [4.753, 6.524, 11.439]]}}, "run_times": ["melt and quenches on learned NEPs in LAMMPS, and an anneal on PET-MAD-S 1.6, 6 runs (110 to 116 atoms): 2,909 to 6,632 s each on 4 vCPUs (AMD EPYC, Intel Xeon).", "r²SCAN+rVV10 relaxation in VASP, 6 runs (110 to 116 atoms): 461 to 898 s each on 16 vCPUs (AMD EPYC, Intel Xeon).", "r²SCAN response to a field in VASP, 4 runs (110 to 116 atoms): 769 to 3,174 s each on 16 vCPUs (AMD EPYC, Intel Xeon).", "r²SCAN+rVV10 force constants in VASP, 4 runs (110 to 116 atoms): 926 to 1,084 s each on 16 vCPUs (AMD EPYC).", "r²SCAN+rVV10 elastic constants in VASP, 6 runs (110 to 116 atoms): 1,060 to 3,581 s each on 16 vCPUs (AMD EPYC).", "HSE06 levels in VASP, 4 runs (110 to 116 atoms): 128 to 179 s each on 16 vCPUs (AMD EPYC, Intel Xeon).", "r²SCAN optical spectrum in VASP, 4 runs (110 to 116 atoms): 423 to 787 s each on 16 vCPUs (AMD EPYC, Intel Xeon).", "r²SCAN response to a field in VASP (again, by damped steps, as the Born charges had missed their sum rule) (110 atoms): 7,096 s on 16 vCPUs (AMD EPYC)."]}